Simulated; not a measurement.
{"formula": "Y6Ni20P13", "space_group": "P-6", "property": "surface energy and work function", "of": {"face": "(1 1 -2 0)", "terminations": ["Y (out of YP), with P (out of YP2) at 0.58 Å, Ni at 1.20 Å, Ni at 1.33 Å, P at 1.47 Å, Ni at 1.86 Å and 2 Ni at 2.25 Å beneath it as cut", "Ni, with P at 0.32 Å, 2 Ni at 1.06 Å, YP (out of YP2) at 1.41 Å, Ni at 1.64 Å, P (out of YP) at 1.94 Å and Ni at 2.14 Å beneath it as cut"]}, "method": {"name": "r²SCAN on a slab", "program": "dft", "known_error": "In our r²SCAN tests, work functions were 0.2 eV too low on average and up to 0.7 (37 faces of 16 crystals), and five elements' mean surface energies within 21% of measurement; compounds' are untested."}, "notes": ["The slab has no spin, so any moment that Ni would take up at the face is left out.", "The surface stress is rough: in our test on one face of a metal, it went from 0.8 to 1.9 N/m with the mesh and the thickness.", "The cut isn't flat, but goes round some atoms.", "The cut breaks 28.2 Y–Ni (2.91 to 3.15 Å), 12.3 Y–P (2.83 to 2.90 Å), 11.0 Ni–P (2.22 to 2.31 Å) and 9.8 Ni–Ni (2.67 to 2.70 Å) bonds per nm², for the two new faces together.", "The slab's two sides differ, so its energy and stress are their means, and any pair of numbers is in the order of the terminations.", "The slab is bare and stoichiometric. A learned potential (PET-OMat) chose its cut and starting positions, from which r²SCAN relaxed it, with its middle held. A reconstruction may have been missed, and no other thickness was tried."], "structure": {"cell": {"a": 12.578, "c": 3.743}, "sites": [["Y", "3j", 0.1365, 0.5215, 0], ["Y", "3k", 0.1971, 0.1457, 0.5], ["Ni", "1a", 0, 0, 0], ["Ni", "1d", "1/3", "2/3", 0.5], ["Ni", "3j", 0.1053, 0.7504, 0], ["Ni", "3j", 0.3477, 0.0928, 0], ["Ni", "3j", 0.5622, 0.1383, 0], ["Ni", "3k", 0.0783, 0.3112, 0.5], ["Ni", "3k", 0.4214, 0.4038, 0.5], ["Ni", "3k", 0.5184, 0.262, 0.5], ["P", "1e", "2/3", "1/3", 0], ["P", "3j", 0.0517, 0.1963, 0], ["P", "3j", 0.3844, 0.2867, 0], ["P", "3k", 0.1899, 0.7203, 0.5], ["P", "3k", 0.4349, 0.0563, 0.5]], "relaxed_in": "r²SCAN", "starting_structure": "a calculated one from the Materials Project", "slab": {"atoms": 78, "thickness_A": 12.6, "surface_cell": {"a": 3.74, "b": 21.79, "gamma": 90.0}}}, "values": {"mean_surface_energy_J_per_m2": 1.78, "work_function_eV": [3.28, 3.96], "mean_tensile_surface_stress_averaged_over_directions_N_per_m": 0.4, "outer_atoms_move_out_from_slab_middle_A": [{"Y": -0.15}, {"Ni": -0.29}]}, "ground_state": {"method": "r²SCAN", "program": "dft", "energy_above_hull_meV_per_atom": 0, "magnetic_order": "none"}, "notes_on_the_results": {"notes": ["Another cut of this face gives 1.74 J/m², as the mean of its two sides."]}, "run_times": {"this_property": ["The learned potential PET-OMat, first guess at the structure, which DFT may not use (39 atoms): 8 s on 4 vCPUs (AMD EPYC).", "The learned potential PET-OMat, screening and relaxations of candidate slabs, 5 runs: from 9 s (at most 112 atoms) to 4.7 min (at most 112 atoms, 2 faces) on 16 vCPUs (AMD EPYC), summing to 14 min.", "r²SCAN relaxation in a fixed cell, 6 runs (cell with vacuum): from 59 s (39 atoms, 30 k-points, 5 steps) to 19 min (117 atoms, 20 k-points, 10 steps) on 16 vCPUs (AMD EPYC), summing to 38 min.", "r²SCAN single point, 10 runs: from 75 s (39 atoms, 75 k-points, cell with vacuum) to 8.3 min (117 atoms, 30 k-points, cell with vacuum) on 16 vCPUs (AMD EPYC), summing to 40 min.", "Together these used 25 vCPU-hours.", "These runs were for 6 cuts of its faces together."]}}